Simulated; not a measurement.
{"step": "Mo(CH3)F5* → MoF5* + CH3*", "face": "Mo(321)", "about": "Part of a network of reactions for the thermal atomic layer deposition of Mo on itself. The slab was cut from the crystal at rev-vdW-DF2's lattice (a = 3.149 Å), and is 8.2 Å thick, with its lowest 45% of atoms held. It has narrow (110) terraces, between close-packed steps. In rev-vdW-DF2's tests of this slab with Cl, CO and an adatom, a finer k-mesh than the energies' moved an energy of adsorption by up to 0.02 eV (0.9%), a wider cell (where the site was the same) by 0.010 eV (0.5%), and more held layers by 0.007 eV (0.4%), where the percentages are of those energies' mean size.", "method": "Plane-wave PAW DFT in our DFT code. rev-vdW-DF2 made the structures and vibrations, from starts that learned potentials proposed, and r²SCAN+rVV10, optB88-vdW and RPBE are single points on those structures. optB88-vdW is close kin to rev-vdW-DF2, so their agreement shows little, and RPBE has no dispersion, so it binds large fragments too weakly. A star marks what is adsorbed. Each fragment is alone in its cell on a clean face, where a film that grows is crowded and rough. Energies are electronic, with no zero-point energy unless they say so. The slab is Mo66, with its lowest 30 atoms held, in a cell of 1.11 nm² by 25 Å, with a dipole correction. Its k-mesh is 2×2 shifted for structures and 3×3 for energies, which are extrapolated from a Gaussian smearing of 0.2 eV. Each energy had a search for lower electronic states. rev-vdW-DF2's also tested for a magnet, and the other methods have spin only where it found one. Wavenumbers are with the slab held still, so by the reduced mass the stretch of a bond to one of its atoms is too low, by up to about half where that atom is much the lighter. Reactants and products are each at their lowest found, and apart, from runs that aren't among those timed here. For a metal complex that any cycle doses, a whole silane, H2, O2, O3 and N2O, that is only among the forms in which it lands from the gas. Atoms count as bonded within 1.22 times the sum of their covalent radii plus 0.1 Å, and hollows of different stacking aren't told apart.", "search": "The learned potential PET-MAD began 18 scans and 40 guesses with the bonds half made, and refined the lowest, which it also tried at 24 other places. Another learned potential climbed from 32 copies of the lowest tops. DFT tried 3 of the lowest paths, and a lower one may exist. Moves between sites and conformers are taken to be faster than the step. One calculator jumped between all these structures, which is the likely cause of any warning on its trajectory's energy.", "known_errors": ["Against 15 barriers of small molecules on Ru, Rh, Ir and NiAl, derived from measurements (three are those of functionals that match molecular beams, one of them RPBE), the mean absolute error was 0.41 eV (46% of the mean size) in rev-vdW-DF2, 0.50 (55%) in r²SCAN+rVV10, 0.35 (39%) in optB88-vdW and 0.16 (18%) in RPBE. On average rev-vdW-DF2 put the 7 from the gas 0.56 eV (77%) too low, the 5 splittings on the surface 0.29 eV (31%) too low and the 3 recombinations 0.28 eV (22%) too high. In rev-vdW-DF2, 29 differences between them of over 0.2 eV (0.87 on average) were 58% off, and 86% had the right sign. So rev-vdW-DF2 missed our pass mark (0.2 eV and 25%, with differences under 50% off and 85% right in sign). RPBE met it. Trends between faces are barely tested. No measured case had a halogen, a precursor or a large ligand, or was on Mo or a silicide.", "In all 26 whole reactions that were checked against tabulated enthalpies (of metal halides, carbonyls and RuO₄), all four methods put the way from the gaseous precursor to the film too far uphill, by a mean 1.6 to 1.9 eV a molecule (47% to 57% of the mean size). Their spread doesn't show this error, and how it's shared among the steps is unknown.", "A random 162 steps were searched again on PET-MAD alone, about three times as hard and from another seed. In rev-vdW-DF2 its top was over 0.1 eV lower (about 14% of a typical barrier) in 24, and that much higher in 11. Only 10 of the lower ones were converged saddles that lead to the products, and those were at most 0.5 eV lower.", "As a test of the program alone, VASP made r²SCAN+rVV10 single points on the same structures for 1099 steps of smaller fragments without spin. Its barriers differed from our DFT code's by a mean 0.004 eV (0.6% of their mean size), and by at most 0.03."], "outcome": "The top is a saddle that was converged on DFT's forces, with a negative curvature along its mode. DFT relaxations from its two sides gave the structures before and after it. Those could stop at 0.05 eV/Å, so either may be a shelf and no true minimum.", "top_above_the_reactants_eV": {"rev-vdW-DF2": 0.0, "r²SCAN+rVV10": 0.0, "optB88-vdW": 0.01, "RPBE": 0.0, "range": "0.01 eV, of values near zero (0.01 eV without RPBE)"}, "reaction_energy_eV": {"rev-vdW-DF2": -1.62, "r²SCAN+rVV10": -1.69, "optB88-vdW": -1.62, "RPBE": -1.83, "range": "0.21 eV, 12% of their mean size (0.07 eV without RPBE)", "signs": "agree"}, "rates": {"about": "By transition-state theory, at kT/h over the highest in free energy of the top and the two sides, with no tunnelling, diffusion or count of equivalent paths. Where two fragments meet, a constant is per site, and is to be multiplied by both coverages. The adsorbate's atoms vibrate harmonically on a rigid slab, with imaginary modes and those under 50 cm⁻¹ raised to that, which understates the entropy of what is loosely bound.", "°C": [200, 300, 400], "forward": {"rev-vdW-DF2_zero_point_change_to_the_top_eV": -0.01, "rev-vdW-DF2_prefactor_over_the_top_at_300_°C_per_s": "2.3e+12", "log10_rate_constant_per_s": {"rev-vdW-DF2": [12.4, 12.4, 12.4], "r²SCAN+rVV10": [12.4, 12.4, 12.4], "optB88-vdW": [12.4, 12.4, 12.4], "RPBE": [12.4, 12.4, 12.4], "range": [0.0, 0.0, 0.0], "range_without_RPBE": [0.0, 0.0, 0.0]}}, "backward": {"rev-vdW-DF2_zero_point_change_to_the_top_eV": 0.03, "rev-vdW-DF2_prefactor_over_the_top_at_300_°C_per_s": "5.6e+11", "log10_rate_constant_per_s": {"rev-vdW-DF2": [-5.8, -2.8, -0.7], "r²SCAN+rVV10": [-6.6, -3.4, -1.2], "optB88-vdW": [-5.8, -2.8, -0.6], "RPBE": [-8.0, -4.6, -2.2], "range": [2.2, 1.8, 1.6], "range_without_RPBE": [0.8, 0.6, 0.6]}}}, "in_rev-vdW-DF2": {"apart": {"Mo(CH3)F5*": "Mo to 4 Mo; C to 2 Mo; F to 1 Mo (×4)", "MoF5*": "Mo to 6 Mo; F to 1 Mo (×4)", "CH3*": "C to 2 Mo"}, "along_the_path": {"before": {"eV_against_the_top_on_the_structures_mesh": 0.0, "parting_Mo1–C2_Å": 2.41, "bonded": "Mo to 4 Mo; C to 2 Mo; F to 1 Mo (×4)"}, "top": {"eV_against_the_top_on_the_structures_mesh": 0.0, "parting_Mo1–C2_Å": 2.5, "bonded": "Mo to 5 Mo; C to 2 Mo; F to 1 Mo (×4)"}, "after": {"eV_against_the_top_on_the_structures_mesh": -2.19, "parting_Mo1–C2_Å": 4.12, "bonded": "Mo to 5 Mo; C to 2 Mo; F to 1 Mo (×4); F to 2 Mo"}}, "at_the_top": {"bonds_to_the_slab_Å": {"Mo1–Mo(s)": [2.72, 2.8, 2.97, 3.3, 3.46], "C2–Mo(s)": [2.34, 2.51], "F7–Mo(s)": [2.22], "F8–Mo(s)": [2.1], "F9–Mo(s)": [2.1], "F10–Mo(s)": [2.12]}, "own_bonds_Å": {"Mo1–C2": 2.5, "Mo1–F6": 1.93, "Mo1–F7": 2.05, "Mo1–F8": 2.09, "Mo1–F9": 2.04, "Mo1–F10": 2.09}, "bader_charge_e": -1.82, "bader_charges_e": {"Mo1": 1.8, "C2": -0.47, "F6": -0.61, "F7": -0.67, "F8": -0.68, "F9": -0.67, "F10": -0.66}, "work_function_eV": {"clean": 4.45, "with_it": 5.18}, "d_band_centre_of_the_bonded_atoms_when_clean_eV": -0.19, "largest_move_of_a_slab_atom_Å": 0.17, "wavenumbers_cm-1": "35i 55 100 110 156 160 170 197 224 262 275 298 315 329 347 373 387 390 404 422 444 558 617 669 1198 1317 1366 2791 2856 3000", "structure_Å": "Mo1 0.00 0.00 1.42; C2 -1.67 -1.73 2.08; H3 -2.77 -1.57 2.07; H4 -1.51 -2.84 2.12; H5 -1.30 -1.32 3.03; F6 0.15 0.29 3.32; F7 0.90 -1.82 1.74; F8 0.10 2.09 1.33; F9 2.00 0.44 1.38; F10 -1.91 0.77 1.79; Mo(s) -0.54 0.31 -1.49; Mo(s) 0.41 2.76 -0.63; Mo(s) 2.45 0.85 -0.64; Mo(s) -2.43 -0.39 0.10; Mo(s) -0.54 -2.34 0.12"}}, "notes": ["Past the top further bonds part, to give MoF4* + CH3* + F*, so the path doesn't end at the equation's products, and any backward rate follows only from detailed balance."], "run_times": ["a search for a fragment's poses with the learned potential PET-MAD (76 atoms): 635 s on 16 vCPUs (AMD EPYC).", "a search for a step's saddles with the learned potential PET-MAD (76 atoms): 1,750 s on 16 vCPUs (AMD EPYC).", "rev-vdW-DF2 search for a saddle and its ends in our DFT code, with the learned potential PET-MAD choosing the steps, 2 runs (76 atoms): 833 to 3,893 s each on 16 vCPUs (AMD EPYC).", "rev-vdW-DF2 relaxation of a slab in our DFT code (66 atoms): 29 s on 16 vCPUs (AMD EPYC).", "rev-vdW-DF2 single point on a slab in our DFT code, with a search for lower electronic states, 3 runs (66 to 76 atoms): 16 to 595 s each on 16 vCPUs (AMD EPYC, Intel Xeon).", "r²SCAN+rVV10 single point on a slab in our DFT code, with a search for lower electronic states, 2 runs (66 to 76 atoms): 117 to 162 s each on 16 vCPUs (AMD EPYC).", "optB88-vdW single point on a slab in our DFT code, with a search for lower electronic states, 2 runs (66 to 76 atoms): 36 to 104 s each on 16 vCPUs (AMD EPYC, Intel Xeon).", "RPBE single point on a slab in our DFT code, with a search for lower electronic states, 2 runs (66 to 76 atoms): 34 to 57 s each on 16 vCPUs (AMD EPYC).", "searches for saddles and their ends with a learned potential, and not DFT (76 atoms): 49 s on one shared H100.", "rev-vdW-DF2 force constants of an adsorbate by finite differences in our DFT code, 2 runs (76 atoms): 1,208 to 1,767 s each on 16 vCPUs (Intel Xeon)."]}